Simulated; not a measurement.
{"formula": "CoIrGe", "space_group": "Pnma", "property": "plasma frequency and Fermi velocity", "method": {"name": "r²SCAN", "program": "The DFT code and BoltzTraP2 26.3.1", "known_error": "In our tests on 28 metals, its plasma frequencies missed the measured ones by 13% in the median and were mostly too high, most of all in the magnets Fe and FeSn, at 1.7 and 2.6 times the measured."}, "notes": ["BoltzTraP2 interpolated the bands from 1488 irreducible k-points. The sums over the Fermi surface are at 300 K, without spin–orbit coupling. The plasma frequency is Drude's, unscreened. All electrons are taken to have one mean free path λ, which isn't calculated. Correlations that make electrons heavier are left out.", "These are the figures of the magnetic order that is given, and can change much with that order.", "The remaining notes are on the crystal's structure and ground state.", "r²SCAN puts the magnetic metals Cr, Fe and Co too low in energy beside many of their compounds, so one that has been made can seem unstable, most of all where that element is among its competing phases.", "r²SCAN can give a metal moments that are too large, or that the real one lacks, and can choose the wrong order."], "caution": "The crystal's structure or ground state is in some doubt; see the notes after the results.", "structure": {"cell": {"a": 5.148, "b": 3.987, "c": 7.68}, "sites": [["Co", "4c", 0.0352, 0.25, 0.2268], ["Ir", "4c", 0.1865, 0.25, 0.5589], ["Ge", "4c", 0.1877, 0.25, 0.8876]], "relaxed_in": "r²SCAN", "starting_structure": "a calculated one from the Alexandria database"}, "values": {"plasma_frequency_eV": 3.48, "rms_fermi_velocity_1e5_m_per_s": 3.54, "resistivity_times_mean_free_path_1e-16_ohm_m2": 16.5, "lowest_plasma_frequency_eV": 3.0, "highest_plasma_frequency_eV": 3.76, "resistivity_times_mean_free_path_along_best_axis_1e-16_ohm_m2": 14.4, "resistivity_times_mean_free_path_along_worst_axis_1e-16_ohm_m2": 20.3, "spin_polarisation_of_current_percent": 22}, "ground_state": {"method": "r²SCAN", "program": "dft", "energy_above_hull_meV_per_atom": 119, "magnetic_order": "ferromagnetic", "kind_of_order_is_decided_in_this_method": false}, "notes_on_the_results": {"notes": ["The plasma frequency is 3.76 eV along b, 3.62 along a and 3.00 along c, with a root mean square of 3.48.", "The resistivity times λ is 14.4 × 10⁻¹⁶ Ω m² along b, 15.8 along a and 20.3 along c, with a harmonic mean of 16.5.", "The mean plasma frequency is 2.72 eV for the majority spin and 2.17 eV for the minority spin, which add in squares. In these sums the two spins have 0.14 and 0.35 states per eV and atom, with root-mean-square velocities of 5.20 and 2.61 × 10⁵ m/s. With one relaxation time, the current's spin polarisation is 22%, in favour of the majority spin.", "The remaining notes are on the crystal's structure and ground state.", "The magnetic order is undecided, since the lowest states are too close to rank with confidence."]}, "run_times": {"this_property": ["r²SCAN single point with band energies, 11 runs (12 atoms, 560 k-points, spin-polarised): from 24 s (bands at 96 k-points) to 71 s (bands at 320 k-points) on 16 vCPUs (Intel Xeon), summing to 7.2 min.", "BoltzTraP2, band interpolation and Boltzmann transport, 4 runs (12 atoms, 14 bands): from 8 s (230 irreducible k-points) to 17 s (1,488 irreducible k-points) on 4 vCPUs (Intel Xeon), summing to 46 s.", "Together these used 2.0 vCPU-hours."]}}